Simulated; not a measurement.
{"formula": "RbBa2P5O15", "space_group": "Pc", "property": "spin–orbit splittings at the band edges", "method": {"name": "r²SCAN with spin–orbit coupling", "program": "dft", "known_error": "In our tests on 11 semiconductors with no atom heavier than tellurium, r²SCAN's split-off energies were typically 5% under the measured ones (in Carrier and Wei, arXiv:cond-mat/0403409), while its gaps are usually too narrow, and its spin splittings have had only one test against measurement (Sakano et al., arXiv:1205.3005)."}, "notes": ["The bands, and so the gap, were made self-consistent with spin–orbit coupling, with no atom moved.", "Coordinates of k are in the reciprocal axes of the conventional cell.", "The remaining notes are on the crystal's structure and ground state.", "The gap in r²SCAN is typically 20 to 30% too narrow, by our tests."], "structure": {"cell": {"a": 8.716, "b": 7.334, "c": 13.935, "beta": 128.48}, "sites": [["Rb", "2a", 0, 0.1412, 0.0004], ["Ba", "2a", 0.1829, 0.3402, 0.3788], ["Ba", "2a", 0.5922, 0.3707, 0.2904], ["P", "2a", 0.0921, 0.3933, 0.6082], ["P", "2a", 0.3924, 0.158, 0.985], ["P", "2a", 0.4161, 0.152, 0.7836], ["P", "2a", 0.7601, 0.3456, 0.6195], ["P", "2a", 0.8058, 0.0494, 0.1866], ["O", "2a", 0.1987, 0.455, 0.1986], ["O", "2a", 0.2353, 0.2242, 0.646], ["O", "2a", 0.2953, 0.013, 0.4789], ["O", "2a", 0.3289, 0.2117, 0.8533], ["O", "2a", 0.361, 0.3239, 0.0338], ["O", "2a", 0.4242, 0.049, 0.2773], ["O", "2a", 0.5777, 0.3591, 0.4899], ["O", "2a", 0.5896, 0.2674, 0.8291], ["O", "2a", 0.621, 0.1231, 0.0555], ["O", "2a", 0.7587, 0.1634, 0.6816], ["O", "2a", 0.8112, 0.1244, 0.2882], ["O", "2a", 0.8167, 0.4961, 0.7075], ["O", "2a", 0.9364, 0.2987, 0.616], ["O", "2a", 0.979, 0.0825, 0.1922], ["O", "2a", 0.9947, 0.435, 0.4769]], "relaxed_in": "r²SCAN", "starting_structure": "a measured one from the Crystallography Open Database"}, "values": {"r²SCAN_gap_without_the_coupling_eV": 6.0, "r²SCAN_gap_with_the_coupling_eV": 6.0, "valence_top_at": "zone-boundary point k = (0.5, 0.5, 0)", "conduction_bottom_at": "Γ", "valence_spin_splitting_meV": 0, "valence_spin_splitting_coefficient_α_eV_Å": "under 0.05", "conduction_spin_splitting_meV": 0, "conduction_spin_splitting_coefficient_α_eV_Å": "under 0.05"}, "ground_state": {"method": "r²SCAN", "program": "dft", "energy_above_hull_meV_per_atom": 5, "magnetic_order": "none"}, "notes_on_the_results": {"notes": ["Without the coupling, neither edge is a threefold level that lies clear of the other bands, so no split-off energy is given.", "Spins at the valence edge: the band's two branches lie within 1 meV of each other. Near the zone-boundary point k = (0.5, 0.5, 0) they have no splitting that is linear in k, or one with a coefficient under 0.05 eV Å. The fit gives about 0.018, which is too small to be resolved here.", "Spins at the conduction edge: the band's two branches lie within 1 meV of each other. Near Γ they have no splitting that is linear in k, or one with a coefficient under 0.05 eV Å. The fit gives about 0.007, which is too small to be resolved here."]}, "run_times": {"this_property": ["r²SCAN+SOC single point with band energies (46 atoms, 18 k-points, with a search for the band edges over many further k-points): 3.9 min on 16 vCPUs (AMD EPYC)."]}}